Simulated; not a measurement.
{"formula": "Ag5Pb2O6", "space_group": "P-31m", "property": "relaxed structure and formation energy", "method": {"name": "r²SCAN", "program": "dft", "known_error": "On oxides and halides in our tests, it missed measured formation enthalpies by 0.07 eV per atom and volumes by 1% on average. Its competing phases and elements may have used any of our builds. Put on one zero, their energies agreed within 0.13 meV per atom in nine of ten, but about one magnetic run in fifty ended in another state."}, "notes": ["A learned potential took the relaxation's first steps, and DFT finished it. No distortion of lower symmetry was looked for, except any that an order of spins or orbitals brings, so the crystal may be unstable against one.", "The values with spin–orbit coupling rest on a further run, with no atom moved. All the others leave it out. In our tests on four compounds of Pb, formation energies lay 0.12 eV per atom below measured enthalpies on average without the coupling, and 0.03 below with it.", "The hull is built from a list of measured and predicted phases of these elements, in the same method. Most of those were relaxed by a learned potential and then loosely by DFT, which in a few left the potential's cell as it was.", "In our tests the cohesive energies of 22 transition metals missed by 0.4 eV per atom on average, and a compound carries its elements' errors in proportion.", "Without spin–orbit coupling, which lowers free atoms of Tl, Pb, Bi and Po, the cohesive energy is too high.", "The states at the Fermi level are averaged over about 0.1 eV.", "A label such as Ag1 counts that element's sites, in the structure's order.", "The formation energy is relative to fcc Ag, fcc Pb and O₂ molecules."], "values": {"formation_energy_eV_per_atom": -0.571, "energy_above_hull_meV_per_atom": 0, "cohesive_energy_eV_per_atom": 3.42, "band_gap_eV": 0.0, "states_at_fermi_level_per_eV_per_atom": 0.1, "unenhanced_sommerfeld_coefficient_mJ_per_K2_per_mol_of_atoms": 0.22, "density_g_per_cm3": 8.8, "volume_Å3_per_atom": 15.24, "magnetic_order": "none", "formation_energy_with_spin_orbit_eV_per_atom": -0.529, "band_gap_with_spin_orbit_eV": 0.0, "states_at_fermi_level_with_spin_orbit_per_eV_per_atom": 0.1, "dimensions_of_bonding": 3, "is_polar": false, "nearest_neighbours_Å": {"Ag–O": 2.12, "Pb–O": 2.24}, "neighbours": {"Ag1": "3 O at 2.31 Å and 1 Ag at 2.92 Å [AgO₃, with angles of 115°]", "Ag2": "2 O at 2.12 Å (180° apart) and 4 Ag at 2.97 Å", "Pb": "6 O at 2.24 Å [PbO₆ octahedron, angles 80 to 97°]", "O": "2 Ag at 2.12 and 2.31 Å and 2 Pb at 2.24 Å"}, "shortest_distances_of_other_pairs_Å": {"Pb–Pb": 3.43, "Ag–Pb": 3.66}, "lowest_mixture_of_other_formulas": [{"formula": "Ag33Pb14O42", "space_group": "P-1", "share_of_atoms": 0.925, "formation_energy_eV_per_atom": -0.575, "structure_is_from": "the Materials Project"}, {"formula": "Ag2PbO2", "space_group": "C2/c", "share_of_atoms": 0.042, "formation_energy_eV_per_atom": -0.634, "structure_is_from": "the Materials Project"}, {"formula": "Ag3O", "space_group": "P-31m", "share_of_atoms": 0.033, "formation_energy_eV_per_atom": -0.128, "structure_is_from": "the Materials Project"}], "energy_above_that_mixture_meV_per_atom": -9}, "measured": ["Measured at an unlisted temperature: a = 5.941 Å and c = 6.435 Å (Yoshii et al., Journal of Solid State Chemistry, 2006; COD 1509924). The relaxed volume is 0.7% larger. In the measured cell, the relaxed fractional coordinates put every atom within 0.11 Å of its measured place.", "The measured Debye temperature is 186 K, from heat capacity below 3.3 K, on single crystals (Yonezawa and Maeno, arXiv:cond-mat/0409184, 2004).", "The measured electron–phonon coupling is 0.288, with μ* taken as 0.1, from Tc by McMillan's formula, on single crystals (Yonezawa and Maeno, arXiv:cond-mat/0409184, 2004).", "The measured superconducting critical temperature is 0.0524 K (quoted by Sinn et al., arXiv:1703.09900, 2017).", "The measured Sommerfeld coefficient is 3.42 mJ/K² per mole of formula units, below 3.3 K, from the heat capacity, on single crystals (Yonezawa and Maeno, arXiv:cond-mat/0409184, 2004).", "Measured: Sommerfeld coefficient 0.263 mJ/(K²·mol of atoms) (single crystal, specific heat).", "Measured: volume 15.03 Å³/atom (diffraction)."], "structure": {"cell": {"a": 5.947, "c": 6.469}, "sites": [["Ag", "2e", 0, 0, 0.2253], ["Ag", "3f", 0.5, 0, 0], ["Pb", "2d", "1/3", "2/3", 0.5], ["O", "6k", 0.3783, 0, 0.3086]], "relaxed_in": "r²SCAN", "before_relaxation": {"source": "a measured one from the Crystallography Open Database", "space_group": "P-31m", "cell": {"a": 5.941, "c": 6.435}, "sites": [["Ag", "2e", 0, 0, 0.2412], ["Ag", "3f", 0.5, 0, 0], ["Pb", "2d", "1/3", "2/3", 0.5], ["O", "6k", 0.3792, 0, 0.3108]]}}, "notes_on_the_results": {"notes": ["Through its 3 O, Ag1 shares corners with 3 Ag (Ag–O–Ag 96°) and 6 Pb. Through its 2 O, Ag2 shares corners with 2 Ag (Ag–O–Ag 96°) and 4 Pb. Through its 6 O, Pb shares edges with 3 Pb, and corners with 12 Ag.", "No other structure of this formula was found to lie lower.", "The relaxed crystal is itself among the listed phases, one from the Materials Project, and the Materials Project or the COD lists a sample in its space group.", "No lower state came from starting with parallel or opposed spins."]}, "run_times": {"relaxation_and_ground_state": ["r²SCAN single point, 7 runs (13 atoms): from 10 s (5×5×5 k-mesh, light settings) to 15 s (5×5×5 k-mesh, spin-polarised, light settings) on 4 vCPUs (AMD EPYC), summing to 91 s.", "r²SCAN single point, 5 runs: from 7 s (26 atoms, 75 k-points, spin-polarised, light settings) to 27 s (26 atoms, 96 k-points, spin-polarised, light settings) on 16 vCPUs (AMD EPYC), summing to 78 s.", "r²SCAN relaxation (13 atoms, 294 k-points, 5 steps): 12 s on 16 vCPUs (AMD EPYC).", "r²SCAN single point with band energies (13 atoms, 294 k-points, bands at 150 k-points): 12 s on 16 vCPUs (AMD EPYC).", "r²SCAN single point with density of states (13 atoms, 5×5×5 k-mesh, 10×10×10 k-mesh for the density of states): 8 s on 16 vCPUs (AMD EPYC).", "r²SCAN+SOC single point with density of states (13 atoms, 5×5×5 k-mesh, 10×10×10 k-mesh for the density of states): 24 s on 16 vCPUs (AMD EPYC).", "Together these used 42 vCPU-minutes."]}}